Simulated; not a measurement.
{"formula": "KScTeSe", "space_group": "R3m", "property": "electric field gradients and quadrupole couplings", "method": {"name": "r²SCAN+rVV10", "program": "dft", "known_error": "In our tests on 74 crystals, 83 quadrupole couplings of various elements lay typically 10% from the measured ones, and within 25% four times in five, though small ones can be far off."}, "notes": ["The gradients are for atoms at rest. Vzz is the tensor's principal value of largest size. A coupling is the size of eQVzz/h, for the isotope's tabulated quadrupole moment Q (Stone, IAEA, INDC(NDS)-0833, 2021).", "Spin–orbit coupling is left out, which can move the gradients at and beside Te. In our tests it moved some heavy elements' by next to nothing, and Bi's in Bi₂Se₃ by over half.", "The remaining notes are on the crystal's structure and ground state.", "Without spin–orbit coupling, a narrow gap in r²SCAN+rVV10 of a compound of Sb, Te, Hg or Tl can be too wide as well as too narrow.", "With spin–orbit coupling a gap in r²SCAN+rVV10 is usually too narrow, so it needn't be nearer the real one than the gap without."], "structure": {"cell": {"a": 4.118, "c": 23.435}, "sites": [["K", "3a", 0, 0, 0], ["Sc", "3a", 0, 0, 0.4884], ["Te", "3a", 0, 0, 0.2277], ["Se", "3a", 0, 0, 0.7616]], "relaxed_in": "r²SCAN+rVV10", "starting_structure": "a calculated one from the Open Quantum Materials Database"}, "values": {"sites": {"K": {"Vzz_1e21_V_per_m2": -1.59, "asymmetry": 0.0, "isotope": "39K", "quadrupole_coupling_size_MHz": 2.32, "highest_NQR_line_MHz": 1.16}, "Sc": {"Vzz_1e21_V_per_m2": 0.079, "asymmetry": 0.0, "Vzz_axis": "along c", "isotope": "45Sc", "quadrupole_coupling_size_MHz": 0.418, "highest_NQR_line_MHz": 0.09}, "Te": {"Vzz_1e21_V_per_m2": -0.162, "asymmetry": 0.0}, "Se": {"Vzz_1e21_V_per_m2": -1.79, "asymmetry": 0.0}}}, "ground_state": {"method": "r²SCAN+rVV10", "program": "dft", "energy_above_hull_meV_per_atom": 16, "magnetic_order": "none"}, "run_times": {"this_property": ["r²SCAN+rVV10 single point with electric field gradients (4 atoms, 392 k-points): 14 s on 4 vCPUs (Intel Xeon)."]}}